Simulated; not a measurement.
{"formula": "LiGd2AsS2", "space_group": "Immm", "property": "effective masses", "method": {"name": "r²SCAN without spin–orbit coupling or phonons, as the bare bands' conductivity masses, averaged over each edge's carriers at 300 K", "program": "The DFT code and BoltzTraP2 26.3.1", "known_error": "We have no test on magnets, whose masses depend strongly on the functional."}, "notes": ["A carrier's mass is the harmonic mean over directions.", "The distance to the next band is the least at one k-point, among the states within 0.1 eV of the edge.", "Spin–orbit coupling on its heavy atoms can change the masses markedly.", "The moments are held in their order, which a real crystal may have lost at 300 K. Another order, even of nearly the same energy, can halve or double a heavy mass.", "The remaining notes are on the crystal's structure and ground state.", "r²SCAN can choose the wrong magnetic order, or give one to a crystal that really has none."], "structure": {"cell": {"a": 4.08, "b": 5.518, "c": 12.508}, "sites": [["Li", "2a", 0, 0, 0], ["Gd", "4i", 0, 0, 0.3392], ["As", "2d", 0.5, 0, 0.5], ["S", "4j", 0.5, 0, 0.1828]], "relaxed_in": "r²SCAN", "starting_structure": "a calculated one, made by putting other elements into a structure from the Materials Project or the Crystallography Open Database and relaxing it with the learned potential PET-OMat"}, "values": {"electron_mass_mₑ": 0.39, "electron_masses_by_direction_mₑ": {"along a": 0.22, "along c": 0.41, "along b": 1.4}, "electron_density_of_states_mass_mₑ": 0.48, "effective_density_of_conduction_states_at_300_K_per_cm3": 8.4e+18, "distance_to_the_next_conduction_band_of_its_spin_eV": 0.96, "hole_mass_mₑ": 0.54, "hole_masses_by_direction_mₑ": {"along a": 0.25, "along c": 0.98, "along b": 2.3}, "hole_density_of_states_mass_mₑ": 0.79, "effective_density_of_valence_states_at_300_K_per_cm3": 1.8e+19, "distance_to_the_next_valence_band_of_its_spin_eV": 0.16}, "ground_state": {"method": "r²SCAN", "program": "dft", "energy_above_hull_meV_per_atom": 48, "magnetic_order": "antiferromagnetic"}, "notes_on_the_results": {"notes": ["The magnetic cell is twice as large as the crystal's primitive cell. That folds the bands, so the next band can be the same one, brought from another wavevector.", "The remaining notes are on the crystal's structure and ground state.", "At its size, the gap in r²SCAN is typically 20 to 40% too narrow, by our tests, and can be under half the real one."]}, "run_times": {"this_property": ["r²SCAN single point with band energies, 6 runs (12 atoms, 216 k-points, spin-polarised): from 12 s (bands at 64 k-points) to 44 s (bands at 320 k-points) on 16 vCPUs, summing to 3.3 min.", "BoltzTraP2, band interpolation and Boltzmann transport (12 atoms, 8 bands, 683 irreducible k-points): 28 s on 4 vCPUs (AMD EPYC).", "Together these used 55 vCPU-minutes."]}}